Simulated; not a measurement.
{"formula": "Na2WF6", "space_group": "P4_2/mnm", "property": "effective masses", "method": {"name": "r²SCAN+U without spin–orbit coupling or phonons, as the bare bands' conductivity masses, averaged over each edge's carriers at 300 K", "program": "The DFT code and BoltzTraP2 26.3.1"}, "notes": ["A carrier's mass is the harmonic mean over directions.", "The distance to the next band is the least at one k-point, among the states within 0.1 eV of the edge.", "A density-of-states mass is that of one band with both spins which would hold as many carriers.", "Spin–orbit coupling on its heavy atoms can change the masses markedly.", "The moments are held in their order, which a real crystal may have lost at 300 K. Another order, even of nearly the same energy, can halve or double a heavy mass.", "Values are capped at 50 mₑ. A heavier mass is only rough, and the interpolation's noise can make it far too light.", "These masses can depend strongly on the U, and with the same U two codes differed by a quarter in one of our tests. Real carriers in such a crystal may hop as small polarons, which are left out.", "The remaining notes are on the crystal's structure and ground state.", "The gap in r²SCAN+U may be too narrow, but a U on Mo or W can also open a gap in a crystal that is really a metal.", "The magnetic orders were compared without spin–orbit coupling, which is strong on W, and can change which is lowest.", "r²SCAN+U can choose the wrong magnetic order, or give one to a crystal that really has none."], "caution": "Some of these results are doubtful; see the notes after them.", "values": {"electron_mass_mₑ": 32, "electron_masses_by_direction_mₑ": {"in the ab plane": 21, "along c": "over 50"}, "electron_density_of_states_mass_mₑ": 15, "effective_density_of_conduction_states_at_300_K_per_cm3": 1.5e+21, "conduction_bottom_at": "M", "distance_to_the_next_conduction_band_of_its_spin_eV": 0.0, "distance_to_the_conduction_bottom_of_the_other_spin_eV": 0.97, "hole_mass_mₑ": 17, "hole_masses_by_direction_mₑ": {"in the ab plane": 16, "along c": 21}, "hole_density_of_states_mass_mₑ": 6.9, "effective_density_of_valence_states_at_300_K_per_cm3": 4.5e+20, "valence_top_at": "Γ", "distance_to_the_next_valence_band_of_its_spin_eV": 0.0, "distance_to_the_valence_top_of_the_other_spin_eV": "over 3"}, "structure": {"cell": {"a": 4.969, "c": 10.298}, "sites": [["Na", "4e", 0, 0, 0.3353], ["W", "2a", 0, 0, 0], ["F", "4f", 0.2791, 0.2791, 0], ["F", "8j", 0.3187, 0.3187, 0.3514]], "relaxed_in": "r²SCAN+U (U = 3 eV on W)", "starting_structure": "a calculated one from the Alexandria database"}, "ground_state": {"method": "r²SCAN+U", "program": "dft", "energy_above_hull_meV_per_atom": 0, "magnetic_order": "ferromagnetic", "kind_of_order_is_decided_in_this_method": false}, "notes_on_the_results": {"notes": ["Electrons, whose edge lies at M: 21.0 mₑ in the ab plane and over 16000 along c, with a harmonic mean of 31.5. Their density-of-states mass, that of one band with both spins which would hold as many carriers as all their valleys do, is 15.3 mₑ. Two bands of one spin meet at the edge, to within 5 meV. The other spin's edge lies about 0.97 eV higher.", "Holes, whose edge lies at Γ: 16.2 mₑ in the ab plane and 21.0 along c, with a harmonic mean of 17.5. Their density-of-states mass, that of one band with both spins which would hold as many carriers as all their valleys do, is 6.88 mₑ. At the edge's own wavevector, the next band of its spin lies 0.08 eV lower. Among the states within 0.1 eV of the edge, that vertical distance falls to zero. The other spin's edge lies about 3.73 eV lower.", "The remaining notes are on the crystal's structure and ground state.", "The lowest calculated mixture of competing phases rests on the fitted energy of W, with which that metal's compounds are usually off by 0.1 eV for each of its atoms, and seldom by over 0.3. Alloys and other metal-rich compounds of W are left out in r²SCAN+U, and one of them might lower the mixture.", "The magnetic order is undecided, since the lowest states are too close to rank with confidence."], "on_the_method": {"known_error": "We have no test on magnets or on bands as narrow as its electrons' and holes', whose masses depend strongly on the functional and the U, and whose real carriers often hop as small polarons."}}, "run_times": {"this_property": ["r²SCAN+U single point with band energies, 4 runs (18 atoms, 144 k-points, spin-polarised): from 9 s (bands at 30 k-points) to 36 s (bands at 320 k-points) on 16 vCPUs, summing to 92 s.", "BoltzTraP2, band interpolation and Boltzmann transport (18 atoms, 6 bands, 47 irreducible k-points): 4 s on 4 vCPUs (AMD EPYC).", "Together these used 25 vCPU-minutes."]}}